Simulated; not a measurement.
{"formula": "Ba2MnV2O8(OH)", "space_group": "P2_1/m", "property": "lattice thermal conductivity", "of": {"temperature_K": 300}, "method": {"name": "the phonons' Boltzmann equation with three-phonon, four-phonon and isotope scattering but none by spins, and wave-like tunnelling between branches, on forces from r²SCAN+U", "program": "The DFT code, phono3py 4.13 and FourPhonon 1.3, with our own scripts for the force constants", "known_error": "In our test of r²SCAN near 300 K on 44 crystals that are bonded in three dimensions, it lay typically 13% above single crystals' measured values and 50% above polycrystals', and one in ten was off by a factor of 2. None of those was a metal or a magnet, or held hydrogen."}, "notes": ["The conductivity is a mean over directions, for the perfect lattice as it is at 0 K, whether or not that survives to this temperature.", "The force constants were fitted to the forces in 70 randomly displaced supercells, with Born charges found by perturbation theory with PBEsol+U, on the crystal as relaxed in that, with a U of 3.9 eV on Mn and 2.4 eV on V.", "The forces are those of the ferromagnetic state that was calculated, at 0 K. Heat that the spins carry is left out, and so is their scattering of phonons. That scattering would lower the lattice's part, above all where the spins are disordered. In our test at 300 K, MnF₂, MnO and MnTe, and NiO and Fe₂O₃ with a U, came out at 0.7 to 1.4 times their measured conductivities, but Cr₂O₃ at 3.4 times.", "The strongest bonds set the cubic forces' share, which says little of a loosely held atom.", "The carriers' medians are weighted by the heat that each mode carries, and that of the free path needn't be the product of the other two. These medians follow whichever modes still carry the heat, so more scattering can raise them.", "Branches are counted from the lowest at each wavevector.", "The phonons' mesh has 175 wavevectors, and a listed mode's share of the heat is that of all its equivalent wavevectors together. The modes nearest Γ also stand for the longer waves that the mesh misses, so their shares, and those of the lowest frequencies, depend on the mesh. The four-phonon rates are sampled at random, so the lifetime and share of a mode that is scattered mostly that way can be far off.", "Tunnelling between branches is in the conductivity, and is left out of the shares of the heat and of the medians.", "Hydrogen's zero-point motion is large, and its effect on the force constants is left out. In our test, r²SCAN gave LiH 1.5 times its measured conductivity, and NaH 3 times a pressed pellet's.", "An element's sites are numbered in the order in which the structure lists them.", "The heat capacity and the diffusivity too are the vibrations' alone.", "Wavevectors q are in the reciprocal axes of the conventional cell.", "The remaining notes are on the crystal's structure and ground state.", "In our tests on oxides, the gap in r²SCAN with a U missed measured ones by 0.5 eV on average, and was about as often too wide as too narrow.", "r²SCAN+U can choose the wrong magnetic order, or give one to a crystal that really has none."], "caution": "Some of these results are doubtful; see the notes after them.", "structure": {"cell": {"a": 7.884, "b": 6.213, "c": 9.057, "beta": 112.2}, "sites": [["Ba", "2e", 0.2661, 0.25, 0.7584], ["Ba", "2e", 0.6764, 0.25, 0.5895], ["Mn", "2a", 0, 0, 0], ["V", "2e", 0.0489, 0.25, 0.3311], ["V", "2e", 0.4487, 0.25, 0.1736], ["O", "2e", 0.2142, 0.25, 0.0504], ["O", "2e", 0.2686, 0.25, 0.4528], ["O", "2e", 0.5699, 0.25, 0.054], ["O", "2e", 0.8368, 0.25, 0.9389], ["O", "2e", 0.9273, 0.25, 0.4469], ["O", "4f", 0.0059, 0.0132, 0.2145], ["O", "4f", 0.4947, 0.5307, 0.7048], ["H", "2e", 0.7422, 0.25, 0.9877]], "relaxed_in": "r²SCAN+U (U = 1.7 eV on Mn and 1 eV on V)", "starting_structure": "a measured one from the Crystallography Open Database"}, "values": {"conductivity_W_per_m_K": 1.4, "conductivity_by_axis_W_per_m_K": {"a": 1.2, "b": 1.6, "c": 1.5}, "principal_conductivities_W_per_m_K": [1.1, 1.5, 1.6], "isotopically_pure_conductivity_W_per_m_K": 1.4, "conductivity_in_100_nm_grains_W_per_m_K": 1.2, "conductivity_by_axis_within_one_100_nm_grain_W_per_m_K": {"a": 1.1, "b": 1.4, "c": 1.2}, "frequency_below_which_heat_is_carried_in_100_nm_grains_cm-1": {"50%": 58, "90%": 354}, "percent_of_heat_by_the_lowest_three_branches_in_100_nm_grains": 39, "lattice_thermal_diffusivity_mm2_per_s": 0.64, "isochoric_heat_capacity_MJ_per_m3_K": 2.19, "heat_carriers": {"median_free_path_nm": 7.1, "median_speed_km_per_s": 2.2, "median_lifetime_ps": 3.2, "percent_of_heat_capacity_that_carries_half_the_heat": 0.88}, "frequency_below_which_heat_is_carried_cm-1": {"50%": 52, "90%": 314}, "percent_of_heat_by_frequency_cm-1": {"0 to 50": 49, "50 to 100": 27, "100 to 150": 6, "150 to 200": 3, "200 to 250": 2, "250 to 300": 2, "300 to 350": 2, "350 to 400": 2, "400 to 450": 2, "over 450": 5}, "percent_of_heat_by_branch": {"1": 11, "2": 20, "3": 12, "4": 9, "5": 14, "6": 3, "7 to 90": 31}, "modes_that_carry_the_most_heat": [{"branch": 2, "at": "q = (0, 0, 1/5)", "equivalent_wavevectors": 2, "frequency_cm-1": 21, "speed_km_per_s": 2.9, "lifetime_ps": 24, "percent_of_heat": 4.0}, {"branch": 4, "at": "q = (0, 1/7, 0)", "equivalent_wavevectors": 2, "frequency_cm-1": 36, "speed_km_per_s": 4.3, "lifetime_ps": 8.9, "percent_of_heat": 3.2}, {"branch": 3, "at": "q = (0, 0, 1/5)", "equivalent_wavevectors": 2, "frequency_cm-1": 22, "speed_km_per_s": 2.6, "lifetime_ps": 24, "percent_of_heat": 3.2}, {"branch": 5, "at": "q = (0, 1/7, 1/5)", "equivalent_wavevectors": 4, "frequency_cm-1": 58, "speed_km_per_s": 4.3, "lifetime_ps": 5.0, "percent_of_heat": 3.1}, {"branch": 2, "at": "q = (1/5, 0, 0)", "equivalent_wavevectors": 2, "frequency_cm-1": 29, "speed_km_per_s": 3.2, "lifetime_ps": 14, "percent_of_heat": 3.1}, {"branch": 1, "at": "q = (0, 1/7, 0)", "equivalent_wavevectors": 2, "frequency_cm-1": 20, "speed_km_per_s": 2.5, "lifetime_ps": 23, "percent_of_heat": 2.8}, {"branch": 2, "at": "q = (1/5, 0, −1/5)", "equivalent_wavevectors": 2, "frequency_cm-1": 26, "speed_km_per_s": 2.8, "lifetime_ps": 15, "percent_of_heat": 2.7}, {"branch": 5, "at": "q = (1/5, 0, −1/5)", "equivalent_wavevectors": 2, "frequency_cm-1": 52, "speed_km_per_s": 4.9, "lifetime_ps": 4.7, "percent_of_heat": 2.5}], "heat_capacity_weighted_anharmonic_linewidth_percent_of_frequency": 3.4, "cubic_forces_at_classical_thermal_displacements_percent_of_harmonic": 16, "four_phonon_percent_of_heat_carrying_phonons_scattering": 20, "tunnelling_percent_of_conductivity": 25}, "ground_state": {"method": "r²SCAN+U", "program": "dft", "energy_above_hull_meV_per_atom": 0, "magnetic_order": "ferromagnetic", "kind_of_order_is_decided_in_this_method": false}, "notes_on_the_results": {"notes": ["The direction of the lowest principal value lies 5° from the normal to b and c.", "The conductivity would be 24% higher without four-phonon scattering, and 2% lower in the relaxation-time approximation.", "Our own correction for the longest sound waves, which phono3py's mesh samples poorly, gives 13% of the conductivity.", "The grains' walls are taken to scatter every phonon. The conductivity in grains includes 0.34 W/(m K) of tunnelling, which was calculated again with the walls' scattering added to the modes' widths. The values by axis within one grain include tunnelling.", "Tunnelling isn't calculated again for the mean values without four-phonon scattering and with one isotope of each element, but is held at 0.34 W/(m K).", "By the fitted force constants, the lowest optical mode at Γ is 6 cm⁻¹, moving the atoms mostly along b, with 61% of its kinetic energy on Ba (41% on Ba1 and 20% on Ba2) and 36% on O (13% on O3); and the lowest mode of the waves that double the cell, at q = (0, 0, 1/2), is 17 cm⁻¹, moving the atoms mostly along b, with 62% of its kinetic energy on Ba (49% on Ba1 and 13% on Ba2) and 34% on O (18% on O3). Under 40 cm⁻¹ the fit can be off by tens of cm⁻¹, and can hide a weak instability. A mode can be low because its atoms are heavy, so these shares needn't show which atom is held most loosely. But a separate calculation by frozen waves gave 7i cm⁻¹ for the lowest optical mode at Γ. So at least one of the two calculations is off there, and the conductivity may be too.", "The fitted force constants give no imaginary phonon.", "Its harmonic spectrum, by frozen waves, leaves it unsettled whether any mode is imaginary. The lowest came out at 7i cm⁻¹ at Γ.", "The remaining notes are on the crystal's structure and ground state.", "The magnetic order is undecided, since the lowest states are too close to rank with confidence."]}, "run_times": {"this_property": ["Drawing of randomly displaced supercells: 4 s on 4 vCPUs (Intel Xeon).", "r²SCAN+U single point, 74 runs (spin-polarised): from 27 s (90 atoms, 6 k-points) to 4.9 min (150 atoms, 9 k-points) on 16 vCPUs, summing to 2.1 h.", "PBEsol+U single point, 4 runs (30 atoms, spin-polarised): from 26 s (24 k-points) to 87 s (128 k-points) on 4 vCPUs, summing to 3.6 min.", "PBEsol+U search for the lowest filling of the orbitals (30 atoms, 9 k-points, spin-polarised, light settings): 9 s on 4 vCPUs (AMD EPYC 9R45).", "PBEsol+U relaxation (30 atoms, 48 k-points, spin-polarised, 7 steps): 2.1 min on 4 vCPUs (Intel Xeon 6975P-C).", "PBEsol+U single point with band energies, 2 runs (30 atoms, 100 k-points, spin-polarised): 88 s (bands at 29 k-points) and 5.1 min (bands at 92 k-points) on 4 vCPUs (Intel Xeon).", "PBEsol+U DFPT permittivity and Born charges with their ground state (30 atoms, 60 k-points, further k-points of its own for the field's response, spin-polarised): 10 s on one H100 GPU.", "phono3py and FourPhonon, phonon Boltzmann transport with three-phonon scattering and randomly sampled four-phonon processes, after a fit of force constants to given forces (30 atoms, 175 three-phonon q-points): 11 min on 16 vCPUs (AMD EPYC).", "Together these used 38 vCPU-hours and 10 s of an H100."]}}